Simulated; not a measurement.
{"formula": "CsRb2GaO3", "space_group": "C2/m", "property": "relaxed structure and formation energy", "method": {"name": "r²SCAN", "program": "dft", "known_error": "On oxides and halides in our tests, it missed measured formation enthalpies by 0.07 eV per atom and volumes by 1% on average. Its competing phases and elements may have used any of our builds. Put on one zero, their energies agreed within 0.13 meV per atom in nine of ten, but about one magnetic run in fifty ended in another state."}, "notes": ["A learned potential took the relaxation's first steps, and DFT finished it. No distortion of lower symmetry was looked for, except any that an order of spins or orbitals brings, so the crystal may be unstable against one.", "The hull is built from a list of measured and predicted phases of these elements, in the same method. Most of those were relaxed by a learned potential and then loosely by DFT, which in a few left the potential's cell as it was.", "A label such as Rb1 counts that element's sites, in the structure's order.", "The formation energy is relative to bcc Cs, bcc Rb, α-Ga and O₂ molecules.", "Our list of phases has no other structure of this formula, so none was compared.", "The gap in r²SCAN is typically 20 to 30% too narrow, by our tests."], "structure": {"cell": {"a": 7.437, "b": 11.837, "c": 6.921, "beta": 103.51}, "sites": [["Cs", "4g", 0, 0.193, 0], ["Rb", "4h", 0, 0.2579, 0.5], ["Rb", "4i", 0.3762, 0, 0.1595], ["Ga", "4i", 0.1662, 0, 0.6413], ["O", "4i", 0.0928, 0, 0.3549], ["O", "8j", 0.2116, 0.3722, 0.2474]], "relaxed_in": "r²SCAN", "before_relaxation": {"source": "a calculated one, made by putting other elements into a structure from the Materials Project or the Crystallography Open Database and relaxing it with the learned potential PET-OMat", "space_group": "C2/m", "cell": {"a": 7.551, "b": 11.989, "c": 7.02, "beta": 103.55}, "sites": [["Cs", "4g", 0, 0.194, 0], ["Rb", "4h", 0, 0.2558, 0.5], ["Rb", "4i", 0.3781, 0, 0.1622], ["Ga", "4i", 0.1663, 0, 0.6423], ["O", "4i", 0.0931, 0, 0.355], ["O", "8j", 0.2109, 0.3718, 0.2469]]}}, "values": {"formation_energy_eV_per_atom": -1.716, "energy_above_hull_meV_per_atom": 0, "cohesive_energy_eV_per_atom": 3.65, "band_gap_eV": 3.24, "gap_is_direct": true, "least_direct_gap_eV": 3.24, "density_g_per_cm3": 4.73, "volume_Å3_per_atom": 21.16, "magnetic_order": "none", "dimensions_of_bonding": 3, "is_polar": false, "nearest_neighbours_Å": {"Ga–O": 1.84, "Rb–O": 2.76, "Cs–O": 2.94}, "neighbours": {"Cs": "6 O (2 at 2.94, 2 at 3.14 and 2 at 3.31 Å)", "Rb1": "6 O (2 at 2.88, 2 at 2.94 and 2 at 3.34 Å) and 2 Ga at 3.35 Å", "Rb2": "5 O (1 at 2.76, 2 at 2.86 and 2 at 3.13 Å)", "Ga": "4 O (2 at 1.84 and 2 at 1.93 Å) [GaO₄ tetrahedron, angles 88 to 115°]", "O1": "2 Ga at 1.93 Å (92° apart), 3 Rb (1 at 2.76 and 2 at 3.34 Å) and 2 Cs at 3.31 Å", "O2": "1 Ga at 1.84 Å, 4 Rb at 2.86 to 3.13 Å and 2 Cs at 2.94 and 3.14 Å"}, "shortest_distances_of_other_pairs_Å": {"Ga–Ga": 2.77, "Rb–Rb": 3.19, "Cs–Rb": 3.54, "Cs–Ga": 3.79, "Cs–Cs": 3.96}, "lowest_mixture_of_other_formulas": [{"formula": "Rb3GaO3", "space_group": "C2/m", "share_of_atoms": 0.667, "formation_energy_eV_per_atom": -1.721, "structure_is_from": "the Materials Project"}, {"formula": "Cs3GaO3", "space_group": "C2/m", "share_of_atoms": 0.333, "formation_energy_eV_per_atom": -1.701, "structure_is_from": "the Materials Project"}], "energy_above_that_mixture_meV_per_atom": -1}, "notes_on_the_results": {"notes": ["Through its 4 O, Ga shares an edge with 1 Ga. That count leaves out Cs and Rb.", "No moments survive from a start with parallel spins.", "The band gap is direct, at Γ."]}, "run_times": {"relaxation_and_ground_state": ["The learned potential PET-MAD, first guess at the structure, which DFT may not use (14 atoms): 10 s on 4 vCPUs (AMD EPYC).", "r²SCAN single point (14 atoms, 30 k-points, spin-polarised): 20 s on 4 vCPUs (Intel Xeon).", "r²SCAN single point (14 atoms, 150 k-points): 11 s on 16 vCPUs (Intel Xeon).", "r²SCAN relaxation (14 atoms, 30 k-points, 4 steps): 23 s on 4 vCPUs (Intel Xeon).", "r²SCAN single point with band energies (14 atoms, 30 k-points, bands at 64 k-points): 9 s on 16 vCPUs (Intel Xeon).", "r²SCAN single point with band energies (14 atoms, 30 k-points, bands at 11 k-points): 15 s on 4 vCPUs (Intel Xeon).", "Together these used 9.9 vCPU-minutes."]}}